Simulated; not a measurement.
{"formula": "Cu4Ti7S16", "space_group": "R3m", "property": "electric field gradients and quadrupole couplings", "method": {"name": "r²SCAN", "program": "dft", "known_error": "In our tests on 74 crystals, 83 quadrupole couplings of various elements lay typically 10% from the measured ones, and within 25% four times in five, though small ones can be far off."}, "notes": ["The gradients are for atoms at rest. Vzz is the tensor's principal value of largest size. A coupling is the size of eQVzz/h, for the isotope's tabulated quadrupole moment Q (Stone, IAEA, INDC(NDS)-0833, 2021). A site's number counts its element's sites in the structure's order.", "The remaining notes are on the crystal's structure and ground state.", "r²SCAN puts Cu's and Ag's filled d levels too high, so such a compound's gap is typically 0.6 to 1.1 eV too narrow, and can close."], "caution": "Some of these results are doubtful; see the notes after them.", "values": {"sites": {"Cu1": {"Vzz_1e21_V_per_m2": 1.02, "asymmetry": 0.0, "Vzz_axis": "along c (towards a neighbouring S)", "isotope": "63Cu", "quadrupole_coupling_size_MHz": 5.42, "highest_NQR_line_MHz": 2.71}, "Cu2": {"Vzz_1e21_V_per_m2": 1.06, "asymmetry": 0.0, "Vzz_axis": "along c (towards a neighbouring S)", "isotope": "63Cu", "quadrupole_coupling_size_MHz": 5.66, "highest_NQR_line_MHz": 2.83}, "Cu3": {"Vzz_1e21_V_per_m2": -3.59, "asymmetry": 0.0, "Vzz_axis": "along c", "isotope": "63Cu", "quadrupole_coupling_size_MHz": 19.1, "highest_NQR_line_MHz": 9.56}, "Cu4": {"Vzz_1e21_V_per_m2": 0.89, "asymmetry": 0.0, "Vzz_axis": "along c (towards a neighbouring S)", "isotope": "63Cu", "quadrupole_coupling_size_MHz": 4.72, "highest_NQR_line_MHz": 2.36}, "Ti1": {"Vzz_1e21_V_per_m2": 1.14, "asymmetry": 0.0, "isotope": "49Ti", "quadrupole_coupling_size_MHz": 6.84, "highest_NQR_line_MHz": 1.47}, "Ti2": {"Vzz_1e21_V_per_m2": 1.62, "asymmetry": 0.07, "isotope": "49Ti", "quadrupole_coupling_size_MHz": 9.69, "highest_NQR_line_MHz": 2.07}, "Ti3": {"Vzz_1e21_V_per_m2": 2.35, "asymmetry": 0.32, "isotope": "49Ti", "quadrupole_coupling_size_MHz": 14.0, "highest_NQR_line_MHz": 2.97}, "S1": {"Vzz_1e21_V_per_m2": 1.86, "asymmetry": 0.0, "isotope": "33S", "quadrupole_coupling_size_MHz": 3.12, "highest_NQR_line_MHz": 1.56}, "S2": {"Vzz_1e21_V_per_m2": -0.42, "asymmetry": 0.0, "isotope": "33S", "quadrupole_coupling_size_MHz": 0.706, "highest_NQR_line_MHz": 0.353}, "S3": {"Vzz_1e21_V_per_m2": 1.51, "asymmetry": 0.0, "isotope": "33S", "quadrupole_coupling_size_MHz": 2.54, "highest_NQR_line_MHz": 1.27}, "S4": {"Vzz_1e21_V_per_m2": 1.68, "asymmetry": 0.0, "isotope": "33S", "quadrupole_coupling_size_MHz": 2.82, "highest_NQR_line_MHz": 1.41}, "S5": {"Vzz_1e21_V_per_m2": 2.19, "asymmetry": 0.42, "isotope": "33S", "quadrupole_coupling_size_MHz": 3.67, "highest_NQR_line_MHz": 1.89}, "S6": {"Vzz_1e21_V_per_m2": -2.01, "asymmetry": 0.99, "isotope": "33S", "quadrupole_coupling_size_MHz": 3.38, "highest_NQR_line_MHz": 1.94}, "S7": {"Vzz_1e21_V_per_m2": -1.91, "asymmetry": 0.31, "isotope": "33S", "quadrupole_coupling_size_MHz": 3.21, "highest_NQR_line_MHz": 1.63}, "S8": {"Vzz_1e21_V_per_m2": 1.99, "asymmetry": 0.96, "isotope": "33S", "quadrupole_coupling_size_MHz": 3.34, "highest_NQR_line_MHz": 1.91}}}, "structure": {"cell": {"a": 7.036, "c": 34.608}, "sites": [["Cu", "3a", 0, 0, 0], ["Cu", "3a", 0, 0, 0.1221], ["Cu", "3a", 0, 0, 0.3108], ["Cu", "3a", 0, 0, 0.6218], ["Ti", "3a", 0, 0, 0.8157], ["Ti", "9b", 0.1627, 0.8373, 0.3939], ["Ti", "9b", 0.1677, 0.8323, 0.8944], ["S", "3a", 0, 0, 0.1875], ["S", "3a", 0, 0, 0.4337], ["S", "3a", 0, 0, 0.6879], ["S", "3a", 0, 0, 0.9342], ["S", "9b", 0.1574, 0.8426, 0.7689], ["S", "9b", 0.16, 0.84, 0.2667], ["S", "9b", 0.1726, 0.8274, 0.5203], ["S", "9b", 0.1727, 0.8273, 0.0215]], "relaxed_in": "r²SCAN", "starting_structure": "a guess, made by putting other elements into another crystal's structure, and relaxing or resizing it with learned potentials"}, "ground_state": {"method": "r²SCAN", "program": "dft", "energy_above_hull_meV_per_atom": 0, "magnetic_order": "none"}, "notes_on_the_results": {"notes": ["By Löwdin's projections, Cu1's d orbitals hold 9.69 electrons, and dxy + dx²−y² − (dxz + dyz)/2 − dz² is +0.01, with z along the axis of Vzz; Cu2's d orbitals hold 9.70 electrons, and dxy + dx²−y² − (dxz + dyz)/2 − dz² is 0.00, with z along the axis of Vzz; Cu3's d orbitals hold 9.67 electrons, and dxy + dx²−y² − (dxz + dyz)/2 − dz² is −0.08, with z along the axis of Vzz. These counts move charge from anions to cations, so they compare only between sites with like neighbours, and to about 0.03 electron. A positive imbalance makes Vzz more positive, but uneven p orbitals, which aren't counted, often outweigh it.", "At Ti1, Ti2, Ti3, S1, S2, S3, S4, S5, S6, S7 and S8, a coarser mesh of k-points may change the gradient by up to a quarter, or by 0.04 × 10²¹ V/m² where it is small.", "Where the asymmetry is near 1, Vzz's sign and axis say little."]}, "run_times": {"this_property": ["r²SCAN single point with electric field gradients, 2 runs (27 atoms): 25 s (108 k-points) and 43 s (242 k-points) on 16 vCPUs (AMD EPYC).", "r²SCAN single point (27 atoms, 196 k-points): 40 s on 16 vCPUs (AMD EPYC).", "Together these used 29 vCPU-minutes."]}}